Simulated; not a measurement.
{"formula": "BaZnBi3", "space_group": "Pmn2_1", "property": "relaxed structure and formation energy", "method": {"name": "r²SCAN+rVV10", "program": "dft"}, "notes": ["A learned potential took the relaxation's first steps, and DFT finished it. No distortion of lower symmetry was looked for, except any that an order of spins or orbitals brings, so the crystal may be unstable against one.", "The values with spin–orbit coupling rest on a further run, with no atom moved. All the others leave it out.", "The hull is built from a list of measured and predicted phases of these elements, in the same method. Most of those were relaxed by a learned potential and then loosely by DFT, which in a few left the potential's cell as it was.", "Without spin–orbit coupling, which lowers free atoms of Tl, Pb, Bi and Po, the cohesive energy is too high.", "The states at the Fermi level are averaged over about 0.1 eV.", "A label such as Bi1 counts that element's sites, in the structure's order.", "The formation energy is relative to bcc Ba, hcp Zn and rhombohedral Bi.", "Our list of phases has no other structure of this formula, so none was compared."], "values": {"formation_energy_eV_per_atom": -0.395, "energy_above_hull_meV_per_atom": 105, "cohesive_energy_eV_per_atom": 2.7, "band_gap_eV": 0.0, "states_at_fermi_level_per_eV_per_atom": 0.34, "unenhanced_sommerfeld_coefficient_mJ_per_K2_per_mol_of_atoms": 0.81, "density_g_per_cm3": 8.56, "volume_Å3_per_atom": 32.19, "magnetic_order": "none", "formation_energy_with_spin_orbit_eV_per_atom": -0.396, "band_gap_with_spin_orbit_eV": 0.0, "states_at_fermi_level_with_spin_orbit_per_eV_per_atom": 0.35, "dimensions_of_bonding": 3, "is_polar": true, "nearest_neighbours_Å": {"Zn–Bi": 2.74, "Ba–Bi": 3.4}, "neighbours": {"Ba": "11 Bi at 3.40 to 3.99 Å and 3 Zn (1 at 3.55 and 2 at 3.86 Å) [1 more Bi at 4.61 Å]", "Zn": "5 Bi (1 at 2.74, 2 at 2.93 and 2 at 2.95 Å) and 3 Ba (1 at 3.55 and 2 at 3.86 Å)", "Bi1": "1 Zn at 2.74 Å, 4 Bi (2 at 3.33 and 2 at 3.45 Å) and 3 Ba (1 at 3.40 and 2 at 3.62 Å)", "Bi2": "2 Zn at 2.93 and 2.95 Å (119° apart), 4 Bi (1 at 3.33, 2 at 3.45 and 1 at 3.48 Å) and 4 Ba at 3.69 to 3.99 Å"}, "lowest_mixture_of_other_formulas": [{"formula": "BaBi2", "space_group": "P2_1/m", "share_of_atoms": 0.554, "formation_energy_eV_per_atom": -0.817, "structure_is_by_analogy": true}, {"formula": "Bi", "share_of_atoms": 0.231}, {"formula": "BaZn13", "space_group": "Fm-3c", "share_of_atoms": 0.215, "formation_energy_eV_per_atom": -0.219, "structure_is_from": "the Materials Project"}], "energy_above_that_mixture_meV_per_atom": 105}, "structure": {"cell": {"a": 6.931, "b": 6.952, "c": 6.68}, "sites": [["Ba", "2a", 0, 0.2102, 0], ["Zn", "2a", 0, 0.6169, 0.3207], ["Bi", "2a", 0, 0.898, 0.6081], ["Bi", "4b", 0.2508, 0.3073, 0.4759]], "relaxed_in": "r²SCAN+rVV10", "before_relaxation": {"source": "a calculated one from the Alexandria database", "space_group": "Pmn2_1", "cell": {"a": 7.027, "b": 7.01, "c": 6.846}, "sites": [["Ba", "2a", 0, 0.2121, 0], ["Zn", "2a", 0, 0.6181, 0.3175], ["Bi", "2a", 0, 0.9001, 0.6059], ["Bi", "4b", 0.2496, 0.3037, 0.4742]]}}, "notes_on_the_results": {"notes": ["No moments survive from a start with parallel spins."], "on_the_method": {"known_error": "On compounds with a large volume per atom in our tests, it missed measured formation enthalpies by 0.06 eV per atom and volumes by 1.7% on average. Its competing phases and elements may have used any of our builds. Put on one zero, their energies agreed within 0.13 meV per atom in nine of ten, but about one magnetic run in fifty ended in another state."}}, "run_times": {"relaxation_and_ground_state": ["The learned potential PET-MAD, first guess at the structure, which DFT may not use (10 atoms): 14 s on 4 vCPUs (AMD EPYC).", "r²SCAN+rVV10 single point, 2 runs (10 atoms): 11 s (96 k-points, light settings) and 38 s (36 k-points, spin-polarised) on 4 vCPUs (AMD EPYC).", "r²SCAN+rVV10 single point, 2 runs (10 atoms): 13 s (250 k-points) and 13 s (96 k-points, spin-polarised, light settings) on 16 vCPUs (AMD EPYC).", "r²SCAN+rVV10 relaxation (10 atoms, 128 k-points, 7 steps): 23 s on 16 vCPUs (AMD EPYC).", "r²SCAN+rVV10 single point with band energies (10 atoms, 128 k-points, bands at 143 k-points): 31 s on 16 vCPUs (AMD EPYC).", "r²SCAN+rVV10 single point with density of states (10 atoms, 54 k-points, 432-point k-mesh for the density of states): 15 s on 16 vCPUs (AMD EPYC).", "r²SCAN+rVV10+SOC single point with density of states (10 atoms, 54 k-points, 432-point k-mesh for the density of states): 26 s on 16 vCPUs (AMD EPYC).", "Together these used 36 vCPU-minutes."]}}